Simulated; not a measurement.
{"what": "Modifying a surface, as before an etch: added HBr, on bare hexagonal La₂O₃(0001)", "coverage": "1 HBr molecule in the cell, which is 0.8 per nm², or 1/9 for each (1×1) cell of the unreconstructed face", "series": "The coverage changes, through 1, 2, 4, 7, 9 and 14 in the cell.", "method": "Plane-wave PAW DFT in our DFT code, with a smooth cutoff centred on 570 eV, a Γ-centred 2×2 mesh, a dipole correction, and Gaussian smearing of 0.02 eV, extrapolated to zero. Slabs and gases were relaxed in r²SCAN+rVV10. RPBE, rev-vdW-DF2 and HSE06 are single points on the r²SCAN+rVV10 structures and lattice, and of those only rev-vdW-DF2 has dispersion. The cell keeps the untreated lattice, so a modified layer can be strained. Energies have no zero-point, thermal or spin–orbit terms, and none is a barrier. Each slab's energy had a search for lower electronic states, spin-polarised ones included (a lighter one in HSE06). Each gas is the lowest of a few shapes, in each functional's own lowest spin, which needn't be the measured ground state.", "starting_surface": "La₃₆O₅₄, over 120.3 Å². The slab was cut from the bulk crystal, with 2 layers of five planes, of which the lowest is held. Its back is bare and relaxed.", "search": "Basin hopping with short anneals, on the learned potentials PET-MAD-XS and PET-MAD-S (1.6), which have no spin, tried 4,917 structures, with the added atoms on the surface, in its bonds and beneath it. The lowest structures with other added elements were also tried here, first on a learned potential. The surface's own atoms could move, but none was added or lost. A structure didn't count if a molecule had come off (but for a hydride that hydrogen bonds hold), if two like added atoms had bonded, if one lay among the held atoms, or if it stood over 6 Å above the starting top. DFT calculated 14 of them and relaxed 8, with PET-MAD-S choosing the optimiser's steps. The lowest in this cell needn't be the real surface's form, nor one that it can reach.", "known_errors": "This surface's values haven't been checked against measurements. On elemental metals, r²SCAN+rVV10 overbound 14 measured adatoms by a mean 12% of their bonds (0.41 eV), and RPBE erred by 5%. Against nine measured enthalpies of reactions among main-group gases, the bare electronic energies were off by a mean 2% (0.16 eV) in r²SCAN+rVV10, 8% in RPBE, 5% in rev-vdW-DF2 and 2% in HSE06. Against four of tungsten's fluorides, which also lack spin–orbit coupling, r²SCAN+rVV10 overbound by a mean 7% (0.9 eV). Removal energies haven't been checked against measurements, and aren't etch rates. They can jump by several eV between coverages, with how well the hole heals. Of about 1,600 whose remaining atoms another calculation also reached, a fifth were over 10% lower with the rest in its lowest known form. RPBE's removal energies can be far below the others'. In one test each on Si, TiN and HfO₂, relaxing the slabs in RPBE at its own volume raised them by 1, 5 and 19% (up to 0.65 eV), which closed under a fifth of that difference. A second search, twice as hard and from another seed, ended over 0.05 eV a cell above or below the first in 3 of 78 plain overlayers, and in 33 of 76 rebuilt layers. Those 33 differed by a median 3% of the mean reaction energy (0.04 eV), and four by over 10%. On the same structures and one k-point, VASP differed from our DFT code by a mean 0.7% in both 173 reaction energies (0.01 eV) and 100 removal energies (0.03 eV).", "lowest_structure_in_r²SCAN+rVV10": "The added atoms lie on the surface, and break none of its back bonds. Still whole: 0 of the 1 HBr. New bonds among the surface's own atoms: 2 La–O.", "reaction_energies_eV (negative is downhill)": [{"reaction": "HBr(g) → HBr(surface, split or whole)", "mean_from_the_starting_surface": {"r²SCAN+rVV10": -2.1, "RPBE": -1.22, "rev-vdW-DF2": -1.78, "HSE06": -1.89}, "methods_on_its_sign": "they agree"}], "the_modified_layer": {"about": "All in r²SCAN+rVV10, as means over each group. For the surface's own atoms, two numbers are the values before and after the modification. Bonds are judged by distance. A back bond joins two of the starting surface's atoms, other than H and terminal groups, and counts as broken once it's 25% longer or another atom has gone into it. ICOHP (more negative for a stronger covalent bond, and not a bond energy) and the bond order ICOBI come from our DFT code's own, still provisional projection, and compare only between bonds of the same elements. Bader's charges are left out where their basins are in doubt. Löwdin's depend on the projection, and show only trends. An H on an anion can lie near enough to La to count as bonded to it, here and in the removals, which is only a contact.", "added_atoms": [{"atoms": "1 Br, bonded to 1 La", "height_over_those_Å": 2.38, "Bader_charge_e": -0.77, "Löwdin_charge_e": -0.43, "Br–La": {"length_Å": 3.144, "ICOHP_eV": -2.19, "ICOBI": 0.38}}, {"atoms": "1 H, bonded to 1 O", "height_over_those_Å": 0.91, "Bader_charge_e": 0.57, "Löwdin_charge_e": 0.38, "H–O": {"length_Å": 0.966, "ICOHP_eV": -9.28, "ICOBI": 0.79}}], "lowest_and_highest_added_atom_over_the_starting_top_Å": [1.36, 1.79], "mean_distance_to_the_nearest_like_added_atom_Å": {"Br": 11.79, "H": 11.79}, "the_surface's_atoms": [{"atoms": "1 La, bonded to 1 Br of the added atoms", "rise_Å": 0.01, "Bader_charge_e": [2.09, 2.08], "change_of_Löwdin_charge_e": -0.04, "back_bonds_an_atom": {"before": 6.0, "kept": 6.0}, "kept_back_bonds": {"to": "O", "length_Å": [2.534, 2.619], "ICOHP_eV": [-3.24, -2.93], "ICOBI": [0.497, 0.442]}}, {"atoms": "1 O, bonded to 1 H of the added atoms", "rise_Å": 0.46, "Bader_charge_e": [-1.38, -1.34], "change_of_Löwdin_charge_e": -0.03, "back_bonds_an_atom": {"before": 3.0, "kept": 3.0}, "kept_back_bonds": {"to": "La", "length_Å": [2.348, 2.531], "ICOHP_eV": [-4.56, -2.83], "ICOBI": [0.678, 0.376]}}], "broken_back_bonds_in_the_cell": 0}, "levels_eV": {"about": "The edges are the highest filled and lowest empty levels on the mesh, from the vacuum over the top face. The whole slab's are often states of its untreated back, so the upper half's take only levels with a third or more of their weight above about the starting slab's middle, and can jump by 1 eV or more as a level crosses that share. They are a thin slab's, which may be surface states, and aren't the bulk's ionisation energy or electron affinity.", "edges": {"r²SCAN+rVV10": {"before": {"whole_slab": [-5.77, -1.34], "upper_half": [-5.77, -1.35]}, "after": {"whole_slab": [-6.08, -1.82], "upper_half": [-6.08, -1.82]}}, "HSE06": {"before": {"whole_slab": [-6.39, -1.05], "upper_half": [-6.39, -1.05]}, "after": {"whole_slab": [-6.72, -1.53], "upper_half": [-6.72, -1.53]}}}, "rise_of_the_vacuum_level_over_the_held_atoms'_potential": {"r²SCAN+rVV10": 0.43, "RPBE": 0.44, "rev-vdW-DF2": 0.4, "HSE06": 0.42}}, "other_structures": {"others_that_r²SCAN+rVV10_relaxed_to_within_0.01_to_0.2_eV_a_cell": 4, "some_with_other_sites_or_bonds (which needn't be the next lowest)": [{"r²SCAN+rVV10_energy_above_this_one_eV_a_cell": 0.04, "added_atoms": "1 Br bonded to 3 La; 1 H bonded to 1 O. Broken bonds of the surface's own: 0. New ones: 1."}]}, "structure": {"about": "Relaxed in r²SCAN+rVV10, in Cartesian Å, and without its 54 deepest atoms.", "cell": [[11.786, 0.0, 0.0], [-5.893, 10.207, 0.0], [0.0, 0.0, 30.0]], "added": ["Br -1.98 9.89 14.07", "H 3.92 2.17 13.63"], "others": ["O 3.93 2.49 12.72", "O -1.97 5.66 12.41", "O 3.92 9.05 12.33", "O 5.87 5.68 12.31", "O 1.98 5.68 12.30", "O 7.83 2.23 12.30", "O 0.02 2.23 12.29", "La -0.01 4.53 11.72", "La 7.86 4.53 11.72", "La 5.88 1.13 11.70", "La 1.97 1.13 11.70", "La 9.82 1.13 11.68", "La -1.97 7.84 11.68", "La 2.05 7.89 11.61", "La 5.80 7.88 11.61", "La 3.92 4.63 11.61", "O 0.06 9.01 11.60", "O -4.00 9.01 11.59", "O 3.93 0.44 10.27", "O 5.79 3.33 10.26", "O 2.06 3.33 10.26", "O 3.93 6.82 10.25", "O -1.97 3.42 10.20", "O -0.04 6.51 10.16", "O 7.89 6.50 10.16", "O 8.02 0.11 10.09", "O 11.61 0.11 10.09", "La -3.96 9.10 8.76", "La 0.02 9.11 8.76", "La -1.97 5.64 8.70", "La -0.02 2.24 8.68", "La 7.87 2.24 8.68", "La 3.92 2.28 8.68", "La 3.92 9.14 8.67", "La 1.91 5.65 8.66", "La 5.94 5.65 8.66"]}, "run_times": ["r²SCAN+rVV10 relaxation of the starting surface in our DFT code, with other functionals' single points (90 atoms): 2,592 s on 16 vCPUs (Intel Xeon).", "r²SCAN+rVV10 relaxations of a gas in our DFT code, with other functionals' single points (2 atoms): 320 s on 8 vCPUs (AMD EPYC).", "relaxations with the treatment undone, on the learned potential PET-MAD-S (1.6): 24 s on 16 vCPUs (AMD EPYC 9755).", "HSE06 single points in our DFT code, from r²SCAN+rVV10's states, 2 runs (90 to 92 atoms): 48 to 51 s each on one H100.", "basin hopping on the learned potentials PET-MAD-XS and PET-MAD-S (1.6), 2 runs (92 atoms): 730 to 948 s each on 16 vCPUs (AMD EPYC, Intel Xeon).", "r²SCAN+rVV10 relaxations of a coverage's candidates in our DFT code, with other functionals' single points (92 atoms): 5,427 s on 16 vCPUs (Intel Xeon).", "relaxations with a learned potential, and not DFT (92 atoms): 1 s on one shared H100.", "a look for atoms to remove, on the learned potential PET-MAD-S (1.6): 1 s on 16 vCPUs (AMD EPYC)."]}